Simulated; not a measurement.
{"reaction": "CoF → Co + F", "what": "Loss of F from cobalt monofluoride as a radical, in the gas", "about": "Each species is calculated as one uncharged molecule in vacuum, in its lowest form found, whatever its form in a real solid, liquid or vapour. Molecules are chosen to fill series, and some have never been made.", "series": ["Loss of F from MF as a radical, in the gas", "Loss of X from CoX as a radical, in the gas", "Loss of F from CoFₙ as a radical, in the gas"], "method": {"program": "The DFT code, in Gaussian basis sets, with all electrons and scalar relativity (X2C).", "structures": "Shapes, conformers and spins were searched with the learned potential OrbMol-v2. The lowest few of each spin were then relaxed in PBE0-D3(BJ), which also gave the harmonic vibrations. That used x2c-TZVPPall on C and H, and the energies' basis on other atoms.", "energies": "Single points on those structures, each with a search for lower electronic states, in x2c-TZVPPall (quadruple zeta from K on) with added diffuse functions, and with no counterpoise correction. Open shells are unrestricted, and so is a singlet where that lowers it. Each species has the spin that is lowest in ωB97M-V, which is the main method. ωB97M(2) is a double hybrid. Its second-order term can fail badly for a partly filled d shell, above all in the first row.", "CCSD(T)": "On restricted Hartree–Fock orbitals, in x2c-TZVPPall, plus MP2's change on going to x2c-QZVPPall with added diffuse functions. Hf to Hg instead have cc-pwCVTZ-PP and cc-pwCVQZ-PP, with core potentials. The valence is correlated, with any shells just under it, and the rest is frozen. It isn't extrapolated to a complete basis.", "thermal_terms": "An ideal gas at 1 bar, of rigid rotors with PBE0-D3(BJ)'s unscaled harmonic vibrations. The entropy of modes under about 100 cm⁻¹ is damped by Grimme's formula. Only one conformer counts, so entropies and free energies of floppy molecules are rough. All the methods share these terms, and the spin–orbit shift.", "charges_and_bond_orders": "Intrinsic charges and spin populations come from the DFT code's own form of intrinsic atomic orbitals, and bond orders are Wiberg–Mayer indices in similar orbitals.", "spin_orbit_coupling": "Only degenerate radicals' first-order lowering is counted, from their PBE0 orbitals, or for a free atom from the DFT code's built-in PBE atom."}, "check_against_measurements": "On 30 measured transition metals' bond enthalpies (nearly all to F, Cl or methyl, and none of them to Zr or Hf), ωB97M-V is off by a mean of 18 kJ/mol (4.8%), and passes the marks that were set beforehand. Its changes between like molecules are 23% off, and 47 of the 49 clear ones have the right sign. The other methods' mean errors are PBE0-D3(BJ) 3.7%, r²SCAN-D4 6.2%, ωB97M(2) 5.3%, CCSD(T) 3.8% on 25. CCSD(T)'s leaves out 1 case with a free Cu atom or opposed spins, withheld by a rule made after this check showed that such values can be far off.", "check_of_the_search": "Of 139 random reactions that were searched again, with 2.5 times the effort and other random starts, 0 of 263 species and 2 of 32 saddles came out over 4 kJ/mol lower. The largest fall in a barrier was 41 kJ/mol (13%). The reaction enthalpies moved by a mean of 0.1 kJ/mol (0.04%). That leaves out 1 whose repeat hadn't ended.", "doubts": ["Some of these results are doubtful; see the notes after them."], "products_less_reactants": {"enthalpy_at_298_K_kJ_per_mol": {"ωB97M-V": 416.7, "PBE0-D3(BJ)": 415.3, "r²SCAN-D4": 450.7, "ωB97M(2)": 425.9, "CCSD(T)": 385.0}, "agreement": "The 5 values agree on its sign. They span 66 kJ/mol, or 16% of ωB97M-V's.", "its_parts_kJ_per_mol": {"ωB97M-V electronic energy": 419.4, "spin–orbit shift": -2.3, "PBE0-D3(BJ) zero-point energy": -4.0, "heating to 298 K": 3.6}, "PBE0-D3(BJ)_entropy_at_298_K_J_per_mol_K": 106, "ωB97M-V_Gibbs_energy_at_1_bar_kJ_per_mol": {"298 K": 385, "500 K": 363, "700 K": 341}, "D3(BJ)_dispersion's_part_of_PBE0's_value_kJ_per_mol": 0.9}, "the_broken_bond_in_PBE0-D3(BJ)": {"ligand": "F", "distances_Å": {"Co–F": 1.735}, "bond_order": 0.6, "relaxed_force_constant_N_per_m": 375, "ligand's_intrinsic_charge_e": -0.69, "ligand's_Bader_charge_e": -0.69, "electronic_energy_to_part_the_unrelaxed_fragments_kJ_per_mol": 416, "their_relaxation_afterwards_kJ_per_mol": {"the rest": 0, "the ligand": 0}}, "ceilings_on_the_rate": {"method": "A rough ceiling, as no path was searched: the equilibrium constant, times the rate at which the two products would rejoin if every collision of hard spheres 5 Å across did so, and at most kT/h. A barrier to rejoining, a change of spin or the need to line up makes the real rate lower, perhaps by powers of ten. It's the forward rate alone, in the high-pressure limit, so a small molecule at a reactor's pressure can be far slower, and a surface far faster. The rates aren't checked against measurements, and an error of 10 kJ/mol changes one 8-fold at 300 °C. The methods share their entropies, whose error can be tenfold too, and isn't in the spread.", "200 °C": {"log10_of_the_rate_per_s": {"ωB97M-V": -30.4, "PBE0-D3(BJ)": -30.2, "r²SCAN-D4": -34.2, "ωB97M(2)": -31.4, "CCSD(T)": -26.9}, "spread_across_methods_in_powers_of_ten": 7.3, "in_ωB97M-V": {"set_by": "the products' parting", "ΔH_kJ_per_mol": 418, "log10_of_the_prefactor_of_exp(−ΔH/RT)_per_s": 15.8}}, "300 °C": {"log10_of_the_rate_per_s": {"ωB97M-V": -22.4, "PBE0-D3(BJ)": -22.3, "r²SCAN-D4": -25.5, "ωB97M(2)": -23.2, "CCSD(T)": -19.5}, "spread_across_methods_in_powers_of_ten": 6.0, "in_ωB97M-V": {"set_by": "the products' parting", "ΔH_kJ_per_mol": 419, "log10_of_the_prefactor_of_exp(−ΔH/RT)_per_s": 15.8}}, "400 °C": {"log10_of_the_rate_per_s": {"ωB97M-V": -16.7, "PBE0-D3(BJ)": -16.6, "r²SCAN-D4": -19.4, "ωB97M(2)": -17.5, "CCSD(T)": -14.3}, "spread_across_methods_in_powers_of_ten": 5.1, "in_ωB97M-V": {"set_by": "the products' parting", "ΔH_kJ_per_mol": 419, "log10_of_the_prefactor_of_exp(−ΔH/RT)_per_s": 15.8}}}, "species": [{"species": "CoF", "name": "cobalt monofluoride", "formula": "CoF", "spin": "triplet", "⟨S²⟩_in_ωB97M-V": 2.329, "spins_tried": ["singlet", "triplet", "quintet"], "electronic_energies_of_other_low_spins_over_this_one_kJ_per_mol": {"quintet": {"ωB97M-V": 31.1, "PBE0-D3(BJ)": 6.6, "r²SCAN-D4": 18.8, "ωB97M(2)": 25.0}}, "starts_relaxed": {"by the learned potential": 30, "by DFT, until clearly higher": 3}, "in_PBE0-D3(BJ)": {"bonds_to_the_centre": [{"ligand": "F", "count": 1, "distances_Å": {"Co–F": 1.735}, "bond_order": 0.6, "relaxed_force_constant_N_per_m": 375, "ligand's_intrinsic_charge_e": -0.69}], "centre's_charge_e": {"intrinsic": 0.69, "Bader": 0.69}, "centre's_intrinsic_spin_population": 1.89, "dipole_moment_D": 4.08, "highest_filled_level_eV": -6.04, "orbital_gap_eV": 2.81, "zero_point_energy_kJ_per_mol": 4.0, "entropy_at_298_K_J_per_mol_K": 232, "strongest_harmonic_infrared_bands_[cm⁻¹,km/mol]": [[666, 89]], "atoms_Å": "Co 0.000 0.000 0.000; F -1.151 -1.253 -0.343"}}, {"species": "Co", "name": "cobalt atom", "formula": "Co", "spin": "quartet", "⟨S²⟩_in_ωB97M-V": 3.755, "spins_tried": ["doublet", "quartet"], "electronic_energies_of_other_low_spins_over_this_one_kJ_per_mol": {"broken-symmetry doublet (a mixture of spins, with ⟨S²⟩ = 1.76 in ωB97M-V)": {"ωB97M-V": 61.5, "PBE0-D3(BJ)": 53.2, "r²SCAN-D4": 45.7, "ωB97M(2)": 50.2}}, "in_PBE0-D3(BJ)": {"centre's_intrinsic_spin_population": 3.0, "dipole_moment_D": 0.0, "highest_filled_level_eV": -5.8, "orbital_gap_eV": 3.13, "zero_point_energy_kJ_per_mol": 0.0, "entropy_at_298_K_J_per_mol_K": 180, "atoms_Å": "Co 0.000 0.000 0.000"}}, {"species": "F", "name": "fluorine atom", "formula": "F", "smiles": "[F]", "spin": "doublet", "⟨S²⟩_in_ωB97M-V": 0.752}], "notes_on_the_results": {"doubts": ["ωB97M-V's reaction energy is 32 kJ/mol above CCSD(T)'s 388 (both electronic), so the main value is unsure.", "In ωB97M-V, CoF is a mixture of spins (⟨S²⟩ is 2.33, against 2.00 for a pure triplet), and its energy isn't corrected for that.", "CCSD(T) is unsure for CoF, whose T1 diagnostic is 0.103."]}, "run_times": ["search over shapes, conformers and spins, with the learned potential OrbMol-v2 (2 atoms): 14 s on 4 vCPUs (AMD EPYC).", "PBE0-D3(BJ) relaxations and vibrations, in the DFT code, 3 runs (1 to 2 atoms): 4 to 142 s each on 4 vCPUs (AMD EPYC).", "single points in four functionals, with PBE0's charges and bond orders, in the DFT code, 5 runs (1 to 2 atoms): 3 to 70 s each on 4 vCPUs (AMD EPYC).", "CCSD(T) in a triple-zeta basis, and MP2 in a quadruple-zeta one, in the DFT code, 3 runs (1 to 2 atoms): 4 to 59 s each on 4 vCPUs (AMD EPYC).", "PBE0-D3(BJ) single points of the two unrelaxed fragments, in the DFT code (1 atoms): 6 s on 4 vCPUs (AMD EPYC)."]}